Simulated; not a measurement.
{"formula": "MgTiRhAl", "space_group": "F-43m", "property": "orbital make-up of the electronic states", "method": {"name": "r²SCAN, with Löwdin's projections of the states", "program": "our DFT code", "known_error": "In our tests on 61 crystals, our DFT code and VASP agreed within 0.05 eV on a centre and 1 point on a share nine times in ten, but another choice of orbitals often changes a share by 10 to 60% of itself, and typically moves a centre by 0.1 eV, or by 0.3 for an early metal's d and 0.7 for a metal's p."}, "notes": ["Our DFT code projects the states on free atoms' orbitals, made orthogonal by Löwdin's method, and our own script averages over energy, so counts and shares are approximate.", "A shell's centre is the mean energy of the middle 80% of its filled states, over all its element's atoms, and its marks are the means around their 10% and 90% points. Its count includes its share of the bonds, so a formally empty shell has one too.", "Energies are from the valence-band top, and states are counted down to −12 eV, or −17 for Ti 3d and Al 3p. A shell may have gaps between its marks, so its centre is a mean and needn't be a level. Weight in a distant band can pull a mark far out, and the centre too.", "The shares of the highest filled and the lowest empty state are means over any states that are degenerate with them. Those within 0.3 eV can differ, since a flatter band nearby can outweigh that state.", "The rest of the states lies in shells that aren't named, such as most elements' outer s, or in no orbital, as between the atoms. Most metals' empty p shells aren't projected on, so their neighbours' counts and shares take in part of that weight.", "The remaining notes are on the crystal's structure and ground state.", "In an intermetallic compound, boride, carbide or silicide of a transition metal, the gap in r²SCAN can be too wide as well as too narrow."], "structure": {"cell": {"a": 6.227}, "sites": [["Mg", "4a", 0, 0, 0], ["Ti", "4c", 0.25, 0.25, 0.25], ["Rh", "4b", 0.5, 0.5, 0.5], ["Al", "4d", 0.75, 0.75, 0.75]], "relaxed_in": "r²SCAN", "starting_structure": "a calculated one from the Open Quantum Materials Database"}, "values": {"filled_shells": {"Ti 3d": {"electrons_per_atom": 3.0, "centre_eV": -1.44, "lower_mark_eV": -4.1, "upper_mark_eV": -0.2}, "Rh 4d": {"electrons_per_atom": 8.4, "centre_eV": -2.73, "lower_mark_eV": -4.1, "upper_mark_eV": -1.4}, "Al 3p": {"electrons_per_atom": 2.9, "centre_eV": -2.6, "lower_mark_eV": -5.0, "upper_mark_eV": -0.4}}, "shares_within_0.3_eV_of_the_valence_band_top_percent": {"Ti 3d": 59, "Al 3p": 19, "Rh 4d": 13, "the rest": 9}, "shares_within_0.3_eV_of_the_conduction_band_bottom_percent": {"Ti 3d": 46, "Rh 4d": 35, "Al 3p": 8, "the rest": 11}, "shares_of_the_highest_filled_state_percent": {"Ti 3d": 47, "Rh 4d": 24, "Al 3p": 20, "the rest": 9}, "shares_of_the_lowest_empty_state_percent": {"Rh 4d": 48, "Ti 3d": 35, "Al 3p": 5, "the rest": 13}}, "ground_state": {"method": "r²SCAN", "program": "our DFT code", "energy_above_hull_meV_per_atom": 66, "magnetic_order": "none"}, "run_times": {"this_property": ["Our DFT code, r²SCAN single point with density of states (4 atoms, 8×8×8 k-mesh, 16×16×16 k-mesh for the density of states): 12 s on 4 vCPUs (AMD EPYC)."]}}